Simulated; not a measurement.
{"formula": "AgSn2(PO4)3", "space_group": "R-3c", "property": "large polarons", "method": {"name": "r²SCAN, by Fröhlich's model and Feynman's solution of it, from the band masses, the Born charges and the vibrations at Γ", "program": "dft", "known_error": "In our tests on six simple semiconductors and halides, the electrons' coupling lay within 20% of the value that follows from measurements in five (listed by Devreese, arXiv:cond-mat/0004497) and was half of it in CuCl (whose measured phonon we took from memory), and holes, edges of d or f bands and compounds of Pb, Bi or Po weren't tested."}, "notes": ["Spin–orbit coupling is left out. Where an edge is made of the levels of Sn, other than s levels, it can change that carrier's mass severalfold, and the other values change with the mass.", "Masses are in electron masses, at the polar phonons' energy from each band edge, and α is the Fröhlich coupling. The model leaves out short-range forces, which can trap a carrier whatever its α.", "The remaining notes are on the crystal's structure and ground state.", "r²SCAN puts Cu's and Ag's filled d levels too high, so such a compound's gap is typically 0.8 to 1.5 eV too narrow, and can close."], "caution": "Some of these results are doubtful; see the notes after them.", "values": {"electron_frohlich_coupling": null, "electron_polaron_binding_meV": null, "electron_polaron_mass_m_e": null, "hole_frohlich_coupling": null, "hole_polaron_binding_meV": null, "hole_polaron_mass_m_e": null, "mean_longitudinal_polar_phonon_meV": null}, "structure": {"cell": {"a": 8.658, "c": 22.618}, "sites": [["Ag", "6b", 0, 0, 0], ["Sn", "12c", 0, 0, 0.147], ["P", "18e", 0.2915, 0, 0.25], ["O", "36f", 0.0232, 0.1899, 0.9114], ["O", "36f", 0.0275, 0.2089, 0.1942]], "relaxed_in": "r²SCAN", "starting_structure": "a calculated one from the Materials Cloud three-dimensional crystals database, as copied in the data set Massive Atomic Diversity"}, "ground_state": {"method": "r²SCAN", "program": "dft", "energy_above_hull_meV_per_atom": 0, "magnetic_order": "none"}, "notes_on_the_results": {"notes": ["A vibration at Γ is imaginary, at 68i cm⁻¹, so the crystal would distort. That vibration's kinetic energy is 99% O.", "ε∞ is 2.81. What follows is for the undistorted crystal, and leaves out any vibration that stays imaginary with the long wave's own field. By the others, 1/ε∞ − 1/ε₀, as a mean over directions, is 0.232. The longitudinal polar modes that screen most lie between 5 and 152 meV. One mean stands for them only roughly. Of all this, only ε∞ counts as a value.", "Electrons, at Γ: the conductivity mass is 0.42, and α uses ⟨√m⟩² = 0.42. Summed over the polar modes, α is 2.92, and with a mean phonon of 47 meV the length √(ħ/2mω) is 13.9 Å. The polaron is bound by 144 meV, and its mass is 0.76. None of these numbers for the electrons counts as a value, since the crystal would distort.", "Holes, at Γ: the conductivity mass is 4.2, and α uses ⟨√m⟩² = 4.9, over 2 bands. Summed over the polar modes, α is 10.17, and with a mean phonon of 47 meV the length √(ħ/2mω) is 4.1 Å. The polaron is bound by 649 meV, and its mass is 700. The bands' mixing, which is left out, would make the polaron heavier. By direction and band, the masses run from about 1.9 to 19 or more, so one mass stands for them only roughly. The polaron's binding and mass are unsure, since so strongly coupled a carrier may well trap itself and hop, which a large polaron's model doesn't describe. None of these numbers for the holes counts as a value, since the crystal would distort."]}, "run_times": {"this_property": ["r²SCAN DFPT Γ-point phonons, permittivity and Born charges with their ground state (36 atoms, 25 k-points, further k-points of its own for the field's response): 2.1 min on 16 vCPUs (AMD EPYC).", "r²SCAN single point with band energies (36 atoms, 25 k-points, bands at 56 k-points): 20 s on 16 vCPUs (AMD EPYC).", "Together these used 39 vCPU-minutes."]}}